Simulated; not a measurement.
{"formula": "SrEu(CN2)Br2", "space_group": "Cm", "property": "Mössbauer parameters", "of": {"nucleus": "151Eu"}, "method": {"name": "r²SCAN", "program": "dft", "known_error": "In our tests its isomer shifts missed 26 measured ones by 1.3 mm/s on average, of a range of 14."}, "notes": ["The parameters are for atoms at rest. Velocities are for the γ ray of 21.54 keV. The coupling is eQVzz, for the ground level's tabulated quadrupole moment Q of +903 mb (Stone, IAEA, INDC(NDS)-0833, 2021).", "The isomer shift is against EuF₃, from the density at the nucleus by a straight line that is fitted to the measured shifts of 26 sites. It spreads the shifts of Eu(II) about half as widely again as they are measured. For Eu(III) it has held only in oxides and a fluoride. Beside Cl and Br, r²SCAN left that ion partly divalent, and its shift 4 mm/s too low. We haven't compared this nucleus's calculated couplings with measured ones.", "Spin–orbit coupling is left out, which can move the gradients at and beside Eu. In our tests it moved some heavy elements' by next to nothing, and Bi's in Bi₂Se₃ by over half.", "The gradients are those of the magnetic state, whose order, uneven filling of the orbitals or slight distortion can give a site a gradient or an asymmetry that the structure's symmetry forbids.", "The remaining notes are on the crystal's structure and ground state.", "r²SCAN can make the volume of a compound of divalent Eu 5% too small.", "r²SCAN puts europium's filled 4f states too high, so the real gap may be much wider than r²SCAN's.", "r²SCAN can choose the wrong magnetic order, or give one to a crystal that really has none."], "caution": "The crystal's structure or ground state is in some doubt; see the notes after the results.", "values": {"sites": {"Eu": {"isomer_shift_mm_per_s": -13.6, "quadrupole_coupling_mm_per_s": 7.47, "Vzz_1e21_V_per_m2": 5.94, "asymmetry": 0.62, "Vzz_axis": "at 56° to its shortest bond (to N)"}}}, "structure": {"cell": {"a": 9.924, "b": 4.312, "c": 7.496, "beta": 97.33}, "sites": [["Sr", "2a", 0, 0, 0], ["Eu", "2a", 0.3622, 0, 0.5709], ["C", "2a", 0.6807, 0, 0.7833], ["N", "2a", 0.5664, 0, 0.8305], ["N", "2a", 0.7951, 0, 0.7359], ["Br", "2a", 0.0528, 0, 0.4387], ["Br", "2a", 0.3104, 0, 0.1374]], "relaxed_in": "r²SCAN", "starting_structure": "a calculated one from the Open Quantum Materials Database"}, "ground_state": {"method": "r²SCAN", "program": "dft", "energy_above_hull_meV_per_atom": 1, "magnetic_order": "ferromagnetic", "kind_of_order_is_decided_in_this_method": false}, "notes_on_the_results": {"notes": ["No hyperfine field is given, since in our tests at Eu and Gd its contact part was 3 to 8 times the whole measured field.", "The remaining notes are on the crystal's structure and ground state.", "The magnetic order is undecided, since the lowest states are too close to rank with confidence.", "The gap depends on the order: in r²SCAN and on the same k-points, another state, with opposed spins and no net moment, has a gap that is 0.09 eV wider."]}, "run_times": {"this_property": ["r²SCAN single point with electric field gradients (7 atoms, 288 k-points, spin-polarised): 19 s on 16 vCPUs (AMD EPYC)."]}}